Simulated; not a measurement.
{"property": "adsorption energy", "adsorbate": "H2Se", "adsorbate_name": "hydrogen selenide", "adsorbate_formula": "H2Se", "surface": "bare Cu(111)", "series": ["Adsorption of the hydrides of Ge, As, Se and Br on bare Cu(111), changing the element", "Adsorption of the hydrides of group 16 on bare Cu(111), changing the element", "Adsorption of H2Se on the close-packed faces of bare metals, changing the metal", "Adsorption of H2Se on the metals, nitrides and oxides that meet in selective deposition, changing the surface"], "definition": "The energy of the slab with one adsorbate, less those of the relaxed clean slab and the free adsorbate, so that a negative one means binding. It has no zero-point, thermal or spin–orbit term.", "method": "Plane-wave PAW DFT, with a dipole correction and Gaussian smearing of 0.2 eV, extrapolated to none. r²SCAN+rVV10 relaxed the slabs at a cutoff of 570 eV with a shifted 2×2 mesh, and their energies are single points with a shifted 4×4 mesh. rev-vdW-DF2, vdW-DF2 and RPBE each relaxed the lowest structure and its references again, with no search of its own (so a looser form may be lower in it) and with the slab scaled to its own lattice, at 510 eV (570 for vdW-DF2). The free adsorbate is in a box, at Γ with 0.01 eV of smearing. The DFT code's cutoffs are the middle of a smooth edge, and its single points have its search for lower electronic states. The slab's runs have no spin.", "slab": "The slab was cut from the bulk crystal, with 4 atomic layers. The lowest 2 are held at the bulk's places. Its cell has 64 Cu, and one adsorbate on one side, which is 1.14 per nm².", "search": "The learned potential PET-MAD with D3 and another learned potential proposed poses from 208 starts and 24 further moves. DFT took a few steps in 10 trials, and went on to relax 4. The search was for the whole molecule, and didn't look for its reactions, whose products may lie much lower. Starts were put in contact, so a barrier may lie between the gas and a structure here.", "known_errors": "Against 16 measured energies of NH₃ and small organic molecules on Cu, Ag, Au and Pt, r²SCAN+rVV10 failed our check. It missed them by 0.22 eV on average (31% of their mean), always binding too strongly, and changes between like cases by 0.22 eV (42%). The other methods' errors in the energies were 11% in rev-vdW-DF2, 34% in vdW-DF2 and 55% in RPBE (4 cases). None of those adsorbates had Se. Against the RPA on its own structures, on Cu, Ru, Mo and TiN, r²SCAN+rVV10 bound molecules more strongly by 0.42 eV on average (44%, in 38 cases), and atoms and radicals by 0.45 eV (12%, in 17). rev-vdW-DF2 did so by 21% and 13%. In 70 random cases, two searches that were at least as thorough as this one differed by over 0.05 eV in five (by up to 1.2 eV, or about 50%), and in a sixth only one of them found a minimum with the molecule whole. So a lower structure is missed in a few per cent or more. In 25 cases, 1.3 to 2 times the area moved the energy by 0.02 eV on average (1%), and 0.19 at most. On ten metallic faces two more held layers moved CO's and O's energies by 0.06 eV on average (2%), and by 0.13 at most.", "adsorption_energy_eV": {"r²SCAN+rVV10": -0.64, "rev-vdW-DF2": -0.52, "vdW-DF2": -0.3, "RPBE": -0.08}, "agreement": "The 4 functionals agree on the sign. They span 0.56 eV, or 88% of r²SCAN+rVV10's value.", "in_r²SCAN+rVV10": {"geometry": {"about": "A bond here is a distance within 0.4 Å of the sum of two covalent radii, or 0.3 Å with H.", "binding": "Its Se is bonded to 1 Cu of the surface.", "bonds_to_the_surface": {"adsorbate Se (which had bonds to 2 H) to surface Cu": {"ang": [2.48], "bond_index_ICOBI": [0.2]}}, "height_of_its_lowest_Se_over_the_outermost_Cu_ang": 2.58, "its_most_changed_bonds_free_and_adsorbed_ang": {"Se–H": [[1.463, 1.474], [1.463, 1.474]]}, "angles_free_and_adsorbed_deg": {"at its bonded Se": [[90.7], [90.9]]}, "largest_move_in_the_slab_but_for_H_ang": {"Cu": 0.1}, "shortest_distance_to_its_periodic_images_ang": 7.97}, "parts_of_the_energy_eV": {"straining_the_slab": 0.04, "straining_the_adsorbate": 0.0, "joining_the_two_in_those_shapes": -0.68}, "rVV10's_term_within_the_whole_eV": -0.22, "bader_charges_e": {"net_on_the_adsorbate's_atoms": 0.14, "at_its_closest_bonds_before_and_after": {"adsorbate Se (which had bonds to 2 H)": [0.15, 0.23], "surface Cu": [-0.03, 0.05]}}, "dipole_of_the_free_adsorbate_debye": 0.66, "work_function_clean_and_covered_eV": [4.93, 4.18], "d_band_centre_of_the_clean_site_from_the_fermi_level_eV": {"Cu": -2.6}, "vibrations": {"about": "Harmonic and unscaled. The slab is fixed but for atoms bonded to the adsorbate (unless 6.5 or more times as heavy as their partner), so some modes are partly the slab's. The zero-point change is with all of it fixed. The adsorbed list has only modes with over 12% of their kinetic energy on the adsorbate, so it may lack the Cu–Se stretching against the surface, in which mostly the slab's lighter atom moves. Modes against the surface are rough, and those under 100 cm⁻¹ aren't listed.", "free_per_cm": [2440, 2426, 1061], "adsorbed_per_cm": [2343, 2335, 1023, 381, 367, 172], "change_of_zero_point_energy_on_adsorption_eV": 0.04}, "structure": {"about": "In Å, from the slab's nearest atom, with z along the outward normal.", "cell_ang": [[10.07, 0.0, 0.0], [-5.035, 8.721, 0.0], [0.0, 0.0, 23.0]], "adsorbate": ["Se -0.01 0.01 2.48", "H -0.35 1.42 2.75", "H -1.40 -0.40 2.75"], "nearest_atoms_of_the_slab": ["Cu 0.00 0.00 0.00", "Cu -1.26 2.20 -0.12", "Cu -2.54 -0.01 -0.12", "Cu 1.27 2.20 -0.12", "Cu -1.27 -2.20 -0.12", "Cu 2.54 0.00 -0.11", "Cu 1.27 -2.20 -0.11", "Cu 0.00 4.36 -0.10", "Cu -3.78 -2.18 -0.09", "Cu -3.77 2.18 -0.10"]}}, "as_the_other_functionals_relaxed_it": {"rev-vdW-DF2": {"lattice_longer_by_percent": 1.3, "bond_from_its_Se_to_Cu_ang": 2.53}, "vdW-DF2": {"lattice_longer_by_percent": 5.4, "bond_from_its_Se_to_Cu_ang": 2.84}, "RPBE": {"lattice_longer_by_percent": 3.2, "bond_from_its_Se_to_Cu_ang": 2.67}}, "orbital_levels_from_the_vacuum_eV": {"about": "An empty level within 1.2 eV of the vacuum is left out.", "r²SCAN+rVV10": {"free_adsorbate": {"highest_filled": -6.19}}}, "runs_below": "They are those on the slab with its adsorbate, and any that ran out of memory. The references' had like inputs, and are left out with their warnings. The first steps were stopped after six on purpose, which the DFT code can call a failure.", "run_times": ["relaxations with a learned potential, and not DFT (67 atoms): 12 s on one shared H100.", "search for poses with the learned potential PET-MAD-S 1.6.0 and D3 (67 atoms): 548 s on 16 vCPUs (AMD EPYC).", "r²SCAN+rVV10 first steps from several poses in the DFT code, 3 runs (67 atoms): 238 to 654 s each on 8 vCPUs (AMD EPYC).", "r²SCAN+rVV10 relaxation, 3 runs (67 atoms): 107 to 184 s each on 8 vCPUs (AMD EPYC).", "r²SCAN+rVV10 forces at displaced structures, for vibrations, in the DFT code (67 atoms): 1,069 s on 8 vCPUs (AMD EPYC).", "r²SCAN+rVV10 single point (67 atoms): 929 s on 8 vCPUs (AMD EPYC).", "rev-vdW-DF2 relaxation (67 atoms): 90 s on 8 vCPUs (AMD EPYC).", "rev-vdW-DF2 single point (67 atoms): 112 s on 8 vCPUs (AMD EPYC).", "vdW-DF2 relaxation (67 atoms): 169 s on 8 vCPUs (AMD EPYC).", "vdW-DF2 single point (67 atoms): 113 s on 16 vCPUs (Intel Xeon).", "RPBE relaxation (67 atoms): 107 s on 8 vCPUs (AMD EPYC).", "RPBE single point (67 atoms): 65 s on 16 vCPUs (AMD EPYC)."]}